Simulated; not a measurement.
{"formula": "C12H20N2O", "space_group": "P2_1", "property": "effective masses", "method": {"name": "r²SCAN+rVV10 without spin–orbit coupling or phonons, as the bare bands' conductivity masses, averaged over each edge's carriers at 300 K", "program": "The DFT code and BoltzTraP2 26.3.1"}, "notes": ["A carrier's mass is the harmonic mean over directions.", "The distance to the next band is the least at one k-point, among the states within 0.1 eV of the edge.", "A density-of-states mass gives the effective density of states at 300 K, and can lie under the conductivity mass where a band isn't parabolic.", "Values are capped at 50 mₑ. A heavier mass is only rough, and the interpolation's noise can make it far too light.", "Coordinates of k are in the reciprocal axes of the conventional cell.", "The remaining notes are on the crystal's structure and ground state.", "In a crystal of molecules, the gap in r²SCAN+rVV10 was typically 35 to 45% narrower than by G₀W₀ in our tests."], "structure": {"cell": {"a": 8.385, "b": 6.308, "c": 10.903, "beta": 104.92}, "sites": [["C", "2a", 0.0069, 0, 0.3314], ["C", "2a", 0.0392, 0.2202, 0.8726], ["C", "2a", 0.0638, 0.6643, 0.244], ["C", "2a", 0.0936, 0.5546, 0.7868], ["C", "2a", 0.0906, 0.8045, 0.3482], ["C", "2a", 0.1178, 0.4168, 0.8895], ["C", "2a", 0.2411, 0.8795, 0.5713], ["C", "2a", 0.3434, 0.1622, 0.1971], ["C", "2a", 0.361, 0.0609, 0.5659], ["C", "2a", 0.4004, 0.1735, 0.6934], ["C", "2a", 0.3926, 0.8616, 0.0611], ["C", "2a", 0.4568, 0.9791, 0.1867], ["H", "2a", 0.0232, 0.1105, 0.4096], ["H", "2a", 0.0572, 0.1099, 0.9514], ["H", "2a", 0.125, 0.5109, 0.2566], ["H", "2a", 0.1521, 0.7094, 0.7992], ["H", "2a", 0.1296, 0.9452, 0.592], ["H", "2a", 0.1959, 0.4622, 0.9809], ["H", "2a", 0.217, 0.1061, 0.1856], ["H", "2a", 0.2821, 0.6338, 0.4556], ["H", "2a", 0.3006, 0.7777, 0.6511], ["H", "2a", 0.2875, 0.2468, 0.7061], ["H", "2a", 0.2726, 0.7904, 0.0582], ["H", "2a", 0.3042, 0.1735, 0.4904], ["H", "2a", 0.3422, 0.2779, 0.1223], ["H", "2a", 0.3844, 0.2417, 0.2887], ["H", "2a", 0.3745, 0.9708, -0.0192], ["H", "2a", 0.3646, 0.7686, 0.2911], ["H", "2a", 0.4397, 0.0537, 0.7685], ["H", "2a", 0.4196, 0.5405, 0.8089], ["H", "2a", 0.4767, 0.737, 0.0475], ["H", "2a", 0.4919, 0.9416, 0.453], ["O", "2a", 0.4897, 0.4827, 0.4557], ["N", "2a", 0.196, 0.7443, 0.4611], ["N", "2a", 0.4756, 0.8398, 0.2983]], "relaxed_in": "r²SCAN+rVV10", "starting_structure": "a measured one from the Crystallography Open Database"}, "values": {"electron_mass_mₑ": 7.7, "electron_masses_by_direction_mₑ": {"along c": 4.1, "along b": 6.8, "normal to the bc plane": "over 50"}, "electron_density_of_states_mass_mₑ": 7.5, "effective_density_of_conduction_states_at_300_K_per_cm3": 5.2e+20, "conduction_bottom_at": "Γ", "distance_to_the_next_conduction_band_eV": 0.07, "hole_mass_mₑ": 9.4, "hole_masses_by_direction_mₑ": {"at 2° from a": 6.3, "along b": 7.7, "at 2° from the normal to the ab plane": 34}, "hole_density_of_states_mass_mₑ": 6.3, "effective_density_of_valence_states_at_300_K_per_cm3": 4e+20, "valence_top_at": "zone-boundary point k = (0, 0, 0.5)", "distance_to_the_next_valence_band_eV": 0.02}, "ground_state": {"method": "r²SCAN+rVV10", "program": "dft", "energy_above_hull_meV_per_atom": 117, "magnetic_order": "none"}, "notes_on_the_results": {"notes": ["Electrons, whose edge lies at Γ: 4.14 mₑ along c, 6.77 along b and 400 normal to the bc plane, with a harmonic mean of 7.66. Their density-of-states mass, with all bands and valleys, is 7.52 mₑ. At the edge's own wavevector, the next band lies 0.31 eV higher. Among the states within 0.1 eV of the edge, that vertical distance falls to about 0.07 eV.", "The remaining notes are on the crystal's structure and ground state.", "Its volume ends 9% smaller than in the measured structure from which it began. The calculation leaves out thermal and zero-point expansion."], "on_the_method": {"known_error": "We have no test on crystals of molecules or on bands as narrow as its electrons' and holes', whose masses depend strongly on the functional, and whose real carriers often hop as small polarons."}}, "run_times": {"this_property": ["r²SCAN+rVV10 single point with band energies, 5 runs (70 atoms, 18 k-points): from 18 s (bands at 33 k-points) to 1.8 min (bands at 320 k-points) on 16 vCPUs, summing to 4.3 min.", "BoltzTraP2, band interpolation and Boltzmann transport (70 atoms, 4 bands, 274 irreducible k-points): 3 s on 4 vCPUs (AMD EPYC).", "Together these used 70 vCPU-minutes."]}}